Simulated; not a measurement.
{"formula": "Ca4GeSe5", "space_group": "I4", "property": "surface energy and band edges", "of": {"face": "(1 0 0)", "termination": "half a plane of GeSe, with CaSe at 0.93 Å beneath it as cut"}, "method": {"name": "r²SCAN+rVV10 on a slab, with HSE06 for the band edges that are marked so", "program": "dft", "known_error": "In our tests on ten faces, ionisation energies were on average 0.4 eV off in HSE06 and 0.8 in r²SCAN, and up to 1.1 and 1.7 too low (MgO), and seven faces' affinities 0.3 and 0.4 eV off on average, and up to 0.9 and 1.2; the surface energy is untested."}, "notes": ["The band edges are the crystal's own, and leave out the face's states in the gap.", "The cut leaves half of one plane on each side, and a face that ends in a whole plane can have very different values.", "The cut breaks 11.0 Ca–Se (2.93 to 2.98 Å) and 3.7 Ge–Se (2.91 Å) bonds per nm², for the two new faces together.", "The slab is bare and stoichiometric. A learned potential (PET-OMat) chose its cut and starting positions, from which r²SCAN+rVV10 relaxed it, with its middle held. A reconstruction may have been missed.", "The remaining notes are on the crystal's structure and ground state.", "The gap in r²SCAN+rVV10 is typically 20 to 30% too narrow, by our tests."], "caution": "Some of these results are doubtful; see the notes after them.", "structure": {"cell": {"a": 9.286, "c": 5.893}, "sites": [["Ca", "8c", 0.1008, 0.3004, 0], ["Ge", "2a", 0, 0, 0.4677], ["Se", "2a", 0, 0, 0.035], ["Se", "8c", 0.0987, 0.2963, 0.4988]], "relaxed_in": "r²SCAN+rVV10", "starting_structure": "a calculated one from the Alexandria database", "slab": {"atoms": 100, "thickness_A": 23.2, "surface_cell": {"a": 5.89, "b": 18.57, "gamma": 90.0}}}, "values": {"surface_energy_J_per_m2": 0.62, "ionisation_energy_eV": 4.91, "electron_affinity_eV": 2.54, "ionisation_energy_hse06_eV": 5.06, "electron_affinity_hse06_eV": 2.27, "gap_at_face_eV": 2.26, "filled_surface_states_above_valence_top_eV": 0.12, "tensile_surface_stress_averaged_over_directions_N_per_m": 0.4, "outer_atoms_move_out_from_slab_middle_A": {"Ge": -0.23, "Se": 0.01}}, "ground_state": {"method": "r²SCAN+rVV10", "program": "dft", "energy_above_hull_meV_per_atom": 36, "magnetic_order": "none"}, "notes_on_the_results": {"notes": ["The final run, on a finer mesh than the relaxation's, leaves forces of up to 0.20 eV/Å, so the moves are rough.", "Another cut of this face gives 0.62 J/m², as the mean of its two sides."]}, "run_times": {"this_property": ["The learned potential PET-OMat, first guess at the structure, which DFT may not use (10 atoms): 11 s on 4 vCPUs (Intel Xeon).", "The learned potential PET-OMat, screening and relaxations of candidate slabs, 3 runs (at most 128 atoms): from 62 s (1 face) to 4.9 min (14 faces) on 16 vCPUs (AMD EPYC), summing to 7.0 min.", "r²SCAN+rVV10 relaxation in a fixed cell, 10 runs (cell with vacuum): from 17 s (20 atoms, 9 k-points, 5 steps) to 79 s (60 atoms, 9 k-points, 6 steps) on 16 vCPUs, summing to 7.2 min.", "r²SCAN+rVV10 single point, 16 runs: from 13 s (20 atoms, 12 k-points, cell with vacuum) to 3.8 min (100 atoms, 8 k-points, cell with vacuum) on 16 vCPUs, summing to 12 min.", "r²SCAN+rVV10 single point, 6 runs: from 9 s (10 atoms, 48 k-points) to 27 s (40 atoms, 3 k-points, cell with vacuum) on 4 vCPUs (AMD EPYC), summing to 93 s.", "r²SCAN+rVV10 single point with band energies, 5 runs (cell with vacuum): from 1.7 min (60 atoms, 8 k-points, bands at 18 k-points) to 6.7 min (100 atoms, 8 k-points, bands at 13 k-points) on 16 vCPUs, summing to 16 min.", "r²SCAN+rVV10 single point with band energies (10 atoms, 45 k-points, bands at 1 k-point): 5 s on 4 vCPUs (AMD EPYC).", "HSE06 single point with band energies (10 atoms, 45 k-points, bands at 6 k-points): 23 s on 16 vCPUs (AMD EPYC).", "HSE06 single point, 5 runs (cell with vacuum): from 35 s (20 atoms, 6 k-points) to 2.6 min (60 atoms, 3 k-points) on 16 vCPUs, summing to 8.3 min.", "Together these used 14 vCPU-hours.", "These runs were for 5 cuts of its faces together."]}}